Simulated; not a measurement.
{"formula": "NaLa2(CO3)3F", "space_group": "P-6m2", "property": "relaxed structure and formation energy", "method": {"name": "r²SCAN", "program": "dft", "known_error": "On oxides and halides in our tests, it missed measured formation enthalpies by 0.07 eV per atom and volumes by 1% on average. Its competing phases and elements may have used any of our builds. Put on one zero, their energies agreed within 0.13 meV per atom in nine of ten, but about one magnetic run in fifty ended in another state."}, "notes": ["A learned potential took the relaxation's first steps, and DFT finished it. No distortion of lower symmetry was looked for, except any that an order of spins or orbitals brings, so the crystal may be unstable against one.", "The hull is built from a list of measured and predicted phases of these elements, in the same method. Most of those were relaxed by a learned potential and then loosely by DFT, which in a few left the potential's cell as it was.", "A label such as C1 counts that element's sites, in the structure's order.", "Our list of phases has no other structure of this formula, so none was compared.", "The gap in r²SCAN is typically 20 to 30% too narrow, by our tests."], "structure": {"cell": {"a": 5.099, "c": 8.657}, "sites": [["Na", "1a", 0, 0, 0], ["La", "2h", "1/3", "2/3", 0.2749], ["C", "1b", 0, 0, 0.5], ["C", "2i", "2/3", "1/3", 0.1938], ["O", "3k", 0.1456, 0.8544, 0.5], ["O", "6n", 0.8119, 0.1881, 0.1964], ["F", "1c", "1/3", "2/3", 0]], "relaxed_in": "r²SCAN", "before_relaxation": {"source": "a calculated one from the Open Quantum Materials Database", "space_group": "P-6m2", "cell": {"a": 5.078, "c": 8.55}, "sites": [["Na", "1a", 0, 0, 0], ["La", "2h", "1/3", "2/3", 0.2755], ["C", "1b", 0, 0, 0.5], ["C", "2i", "2/3", "1/3", 0.1953], ["O", "3k", 0.1471, 0.8529, 0.5], ["O", "6n", 0.8136, 0.1864, 0.1981], ["F", "1c", "1/3", "2/3", 0]]}}, "values": {"formation_energy_eV_per_atom": -2.553, "energy_above_hull_meV_per_atom": 0, "cohesive_energy_eV_per_atom": 6.19, "band_gap_eV": 4.27, "gap_is_direct": true, "least_direct_gap_eV": 4.27, "density_g_per_cm3": 4.26, "volume_Å3_per_atom": 12.18, "magnetic_order": "none", "dimensions_of_bonding": 3, "is_polar": false, "nearest_neighbours_Å": {"C–O": 1.28, "La–F": 2.38, "Na–O": 2.38}, "neighbours": {"Na": "6 O at 2.38 Å and 3 F at 2.94 Å", "La": "1 F at 2.38 Å and 9 O (3 at 2.56 and 6 at 2.65 Å)", "C1 and C2": "3 O at 1.28 to 1.29 Å", "O1": "1 C at 1.29 Å and 2 La at 2.56 Å", "O2": "1 C at 1.28 Å, 1 Na at 2.38 Å and 2 La at 2.65 Å", "F": "2 La at 2.38 Å (180° apart) and 3 Na at 2.94 Å"}, "shortest_distances_of_other_pairs_Å": {"Na–La": 3.79, "La–La": 3.9}, "lowest_mixture_of_other_formulas": [{"formula": "NaLa(CO3)2", "space_group": "Pmc2_1", "share_of_atoms": 0.625, "formation_energy_eV_per_atom": -2.316, "structure_is_from": "the Materials Project"}, {"formula": "La(CO3)F", "space_group": "P-62m", "share_of_atoms": 0.375, "formation_energy_eV_per_atom": -2.933, "structure_is_from": "the Materials Project"}], "energy_above_that_mixture_meV_per_atom": -6}, "notes_on_the_results": {"notes": ["Through its 6 O and 3 F, Na shares faces with 6 La, and corners with 6 Na and 6 C. Through its 9 O and 1 F, La shares faces with 3 Na and 1 La, edges with 3 C, and corners with 7 La and 3 C. Through its 3 O, C1 shares corners with 6 La. Through its 3 O, C2 shares edges with 3 La, and corners with 3 Na.", "The formation energy is relative to bcc Na, double hcp La, graphite, O₂ molecules and F₂ molecules.", "The relaxed crystal is itself among the listed phases, one from our own calculations.", "No moments survive from a start with parallel spins.", "The band gap is direct, at Γ. The valence bands are as high at A, to within 0.01 eV."]}, "run_times": {"relaxation_and_ground_state": ["r²SCAN single point, 2 runs (16 atoms): 11 s (75 k-points, spin-polarised) and 15 s (320 k-points) on 4 vCPUs (AMD EPYC).", "r²SCAN relaxation (16 atoms, 75 k-points, 6 steps): 18 s on 4 vCPUs (AMD EPYC).", "r²SCAN single point with band energies, 2 runs (16 atoms, 75 k-points): 13 s (bands at 12 k-points) and 17 s (bands at 48 k-points) on 4 vCPUs (AMD EPYC).", "Together these used 4.9 vCPU-minutes."]}}